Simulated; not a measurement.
{"formula": "LaAl(BO3)2", "space_group": "R-3", "property": "Seebeck coefficient against doping and temperature", "of": {"carriers": "holes"}, "method": {"name": "Boltzmann equation at a constant relaxation time, on r²SCAN's bands with spin–orbit coupling", "program": "The DFT code and BoltzTraP2 26.3.1", "known_error": "In our only tests with gaps over 1 eV in r²SCAN, on three oxides and TiCoSb, whose gaps reach 2.2 eV, it fell short of all 14 measured coefficients, typically by a third."}, "notes": ["BoltzTraP2 interpolated the bands from 221 k-points that symmetry leaves distinct, and misses further points near the edges by about 1 meV.", "Each mass is that of one parabolic band with as many holes and the same conductivity or Seebeck coefficient.", "The values without an axis are for grains of all orientations side by side.", "While one sign of carrier conducts, the coefficient depends on how the relaxation time changes with energy, and not on its length. The second set of values has scattering in proportion to the density of states, which in doped crystals missed measurements by more, nearly always falling short, and sometimes had the wrong sign.", "Doping only moves the Fermi level in the static crystal's bands, which is crude at 10²¹ per cm³. Phonon drag and polarons are left out, and whether the crystal can be so doped or so heated isn't calculated.", "The remaining notes are on the crystal's structure and ground state.", "The gap in r²SCAN is typically 20 to 30% too narrow, by our tests."], "caution": "Some of these results are doubtful; see the notes after them.", "structure": {"cell": {"a": 4.804, "c": 15.83}, "sites": [["La", "3a", 0, 0, 0], ["Al", "3b", 0, 0, 0.5], ["B", "6c", 0, 0, 0.2341], ["O", "18f", 0.0205, 0.4199, 0.9046]], "relaxed_in": "r²SCAN", "starting_structure": "a calculated one from the Alexandria database"}, "values": {"net_doping_per_cm3": [1e+18, 1e+19, 1e+20, 1e+21], "seebeck_coefficient_microvolt_per_K": {"300 K": [800, 602, 404, 209], "600 K": [852, 654, 456, 257], "900 K": [881, 682, 484, 285]}, "seebeck_coefficient_with_scattering_by_density_of_states_microvolt_per_K": {"300 K": [749, 551, 354, 166], "600 K": [827, 629, 431, 234], "900 K": [874, 675, 477, 280]}, "seebeck_coefficient_by_axis_microvolt_per_K": {"a": {"300 K": [798, 600, 402, 207], "600 K": [850, 652, 453, 254], "900 K": [877, 679, 481, 282]}, "c": {"300 K": [812, 613, 415, 220], "600 K": [864, 666, 468, 269], "900 K": [896, 698, 499, 301]}}, "conductivity_over_relaxation_time_1e18_per_ohm_m_s": {"300 K": [0.0072, 0.072, 0.72, 6.7], "600 K": [0.0046, 0.046, 0.46, 4.4], "900 K": [0.0033, 0.033, 0.33, 3.2]}, "conductivity_over_relaxation_time_by_axis_1e18_per_ohm_m_s": {"a": {"300 K": [0.0092, 0.092, 0.92, 8.6], "600 K": [0.0058, 0.058, 0.58, 5.5], "900 K": [0.0041, 0.041, 0.41, 3.9]}, "c": {"300 K": [0.0032, 0.032, 0.32, 3.1], "600 K": [0.0022, 0.022, 0.22, 2.2], "900 K": [0.0017, 0.017, 0.17, 1.7]}}, "fermi_level_below_the_valence_band_top_eV": {"300 K": [-0.18, -0.12, -0.06, 0.0], "600 K": [-0.42, -0.31, -0.19, -0.06], "900 K": [-0.68, -0.5, -0.32, -0.14]}, "conductivity_mass_in_electron_masses": {"300 K": [3.9, 3.9, 3.9, 4.2], "600 K": [6.1, 6.1, 6.2, 6.5], "900 K": [8.6, 8.6, 8.6, 8.9]}, "seebeck_mass_in_electron_masses": {"300 K": [11, 11, 11, 10], "600 K": [8.1, 8.1, 8.0, 7.7], "900 K": [6.7, 6.7, 6.7, 6.5]}, "highest_power_factor_over_relaxation_time_1e10_W_per_m_K2_s": {"300 K": 29, "600 K": 29, "900 K": 26}, "doping_at_that_power_factor_per_cm3": {"300 K": 1e+21, "600 K": 1e+21, "900 K": 1e+21}, "seebeck_coefficient_at_that_power_factor_microvolt_per_K": {"300 K": 209, "600 K": 257, "900 K": 285}, "gap_of_these_bands_eV": 5.23}, "ground_state": {"method": "r²SCAN", "program": "dft", "energy_above_hull_meV_per_atom": 10, "magnetic_order": "none"}, "notes_on_the_results": {"notes": ["The bands have a gap of 5.23 eV, against a gap of 5.24 eV without spin–orbit coupling. r²SCAN puts empty f bands too low and filled ones too high, so these results would be unreliable if the narrow f bands of La lay near a band edge, which this calculation doesn't tell.", "Within 0.3 eV of their top, the valence bands have maxima at a point near k = (0.25, −0.24, 0.58) (6 valleys), at a point near k = (0.05, 0.35, 0.42) (6 valleys, 0.15 eV lower), at Γ (one valley, 0.27 eV lower) and at Γ (one valley, 0.30 eV lower). Here k is in the reciprocal axes of the conventional cell. Valleys with a barrier of under 15 meV between them count as one.", "The highest power factor is sought among the dopings of 10¹⁷ to 10²¹ per cm³ that give the coefficient the carriers' own sign, and leave the Fermi level within 0.5 eV of the gap. At 300, 600 and 900 K it is still rising at one of those limits."]}, "run_times": {"this_property": ["r²SCAN+SOC single point with band energies, 2 runs (10 atoms, 98 k-points): 10 s (bands at 74 k-points) and 16 s (bands at 187 k-points) on 16 vCPUs (AMD EPYC).", "BoltzTraP2, band interpolation and Boltzmann transport (10 atoms, 15 bands, 221 irreducible k-points): 13 s on 4 vCPUs (AMD EPYC).", "BoltzTraP2, band interpolation and search for valleys (10 atoms, 15 bands, 221 irreducible k-points): 4 s on 4 vCPUs (AMD EPYC).", "Together these used 8.1 vCPU-minutes."]}}